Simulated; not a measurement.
{"formula": "KH4F5", "space_group": "I4_1/a", "property": "point defect", "of": {"defect": "Cl on F's site", "site": ["F", "16f", 0.2045, 0.4927, 0.2714]}, "method": {"name": "r²SCAN supercell at one k-point, searched from several starting structures in PBEsol, corrected for its size, and set against HSE06's band edges", "program": "VASP 6.6.1, with our DFT code for the band edges and the permittivity, and pydefect 0.10.1 for the correction"}, "notes": ["An electron that might trap itself beside it wasn't sought. Only the nearest neighbours are listed, so longer bonds may be left out.", "The remaining notes are on the crystal's structure and ground state.", "The gap of a halide in r²SCAN is typically 25 to 35% too narrow, by our tests."], "caution": "Some of these results are doubtful; see the notes after them.", "structure": {"origin_choice": 2, "cell": {"a": 6.215, "c": 12.791}, "sites": [["K", "4a", 0, 0.25, 0.125], ["H", "16f", 0.1218, 0.0961, 0.6885], ["F", "4b", 0, 0.25, 0.625], ["F", "16f", 0.2045, 0.4927, 0.2714]], "relaxed_in": "r²SCAN", "starting_structure": "a measured one from the Crystallography Open Database"}, "values": {"stable_charges": null, "transition_levels": null, "formation_energy_with_fermi_level_at_valence_band_top_eV": null, "formation_energy_with_fermi_level_in_mid_gap_eV": null}, "ground_state": {"method": "r²SCAN", "program": "our DFT code", "energy_above_hull_meV_per_atom": 0, "magnetic_order": "none"}, "notes_on_the_results": {"notes": ["Charges from +4 to −2 were calculated, in a supercell of 100 atoms whose images lie 11.7 Å apart. There, at one mean-value k-point, away from Γ, VASP relaxed 21 defect structures with PBEsol, and then, with r²SCAN, the best at each charge that the defect held. A relaxation stops, often at its first step in the second functional, once it is predicted to gain under 4 meV more in the first or 8 meV in the second, and that gain is counted. One that runs out of steps may have up to 50 meV left. The size correction (after Kumagai and Oba) uses a static permittivity of 3.5 to 3.9 by axis. Of two sites it is on the one that is lowest at a charge of 0, by 0.06 eV in PBEsol. Its other charges were started only there, and on another site its levels may differ.", "The band edges are HSE06's, by our DFT code, 9.9 eV apart. Aligned by the mean electrostatic potential, HSE06's valence-band top lies 1.17 eV below r²SCAN's, and its conduction-band bottom 0.29 eV above r²SCAN's, whose gap is 8.48 eV with the supercell's settings. Unless it is said below, a deep level stays put while those edges move, so its depth changes by that edge's shift.", "The defect's levels aren't settled, since at a charge of +4 a run didn't finish or didn't settle, and at a charge of +3 the whole cell rearranged. Started from the same rearrangement, the perfect supercell gains nothing that matters in PBEsol, so the rearrangement is the defect's own, and reaches too far for this cell.", "The study goes on without counting those runs of the defect, so none of the numbers below is settled. That leaves no calculated state at a charge of +4 and +3, though one there may be stable. It may lie far lower, so any formation energy below may be far too high, and any charge beyond those that were calculated is a guess. As the Fermi level rises through the gap, the defect's charge goes from +2 to 0. (+2/0) lies 2.57 eV above the valence-band top and 7.38 eV below the conduction-band bottom. It takes more than one electron at once (negative U), and there the charge +1 lies 0.30 eV higher.", "At a charge of 0, it has 1 H at 1.33 Å, where F had 1 H at 0.97 Å. At a charge of +2, it has 1 F at 1.64 Å, where F had 1 H at 0.97 Å (of which 1 H is now 2.92 Å away), and lies 0.4 Å off the site, and 2 H atoms have moved 1.8 to 1.9 Å off their sites.", "Formation energy, not settled: 1.06 eV with the Fermi level in mid-gap (−4.07 eV at the valence-band top and 1.06 eV at the conduction-band bottom), under the conditions of growth that favour the defect most, with chemical potentials, counted from the elements at 0 K, of −1.20 eV for Cl and −2.65 eV for F, in equilibrium with Cl₂ gas at 1000 K and 1 bar, H₂ gas at 1000 K and 1 bar and solid KH₃F₄ from the Materials Project. Where the energy is below zero, the defect would form until it had moved the Fermi level.", "At a charge of +2 the defect can capture an electron from the conduction-band bottom, which frees 7.08 eV. Its luminescence isn't settled, since its levels aren't, so these numbers are only for information. The atoms then rearrange, by 10.7 amu^½ Å in mass-weighted distance, and give 4.78 eV to phonons, so the emission peaks at 2.29 eV. Of that relaxation, 0.44 eV is the correction for the cell's size, mostly for the ions' polarisation beyond it. The motion and its forces are only those within the cell. An atom moves by 1.5 Å or more, so that distance is too long if a like site lies nearer. By the forces that set off that motion, the phonons' mean energy is 68 meV, and so the Huang–Rhys factor is 71. That makes the band 1.34 eV wide at half its height in the cold, and 1.44 eV at 300 K. The two states' parabolas cross 0.27 eV up, which is the classical barrier to capture without light. Any error in HSE06's gap passes into these energies. This capture is at the level (+2/+1), 2.87 eV above the valence-band top and 7.08 eV below the conduction-band bottom. That isn't among the levels above, since the state at a charge of +1 misses being stable by 0.30 eV where it comes nearest. In that state, with one unpaired electron and 73% of the atoms' spin on one Cl, it has 1 H at 1.68 Å, where F had 1 H at 0.97 Å, and lies 0.3 Å off the site, and one H atom has moved 0.8 Å away from the defect's site.", "At a charge of +4 and +3 at least one starting structure didn't settle, or rearranged the whole cell, and is left out.", "These further numbers aren't settled. A state at a charge of +3 isn't counted, since the whole cell rearranged. If it is counted, then by r²SCAN's own states, at +3, +2, +1 and 0, (+3/+2) lies 0.83 eV above the valence-band top.", "The remaining notes are on the crystal's structure and ground state.", "Its volume ends 8% smaller than in the measured structure from which it began, which is beyond the usual error."], "on_the_method": {"known_error": "This sort of defect wasn't checked systematically, but donors' levels deeper than 0.1 eV were 0.4 eV from measured ones on average, and anion vacancies' 0.6 eV; formation energies were 0.5 eV off for Schottky and Frenkel pairs, nearly all in halides, and a like calculation of neutral oxygen vacancies was 0.8 eV off."}}, "run_times": {"this_property": ["Our DFT code, r²SCAN single point, 2 runs (20 atoms): 7 s (36 k-points) and 15 s (144 k-points) on 4 vCPUs (AMD EPYC).", "Our DFT code, HSE06 single point with band energies (20 atoms, 3×3×3 k-mesh, bands at 1 k-point): 23 s on 16 vCPUs (AMD EPYC).", "Our DFT code, r²SCAN single point with band energies (20 atoms, 75 k-points, bands at 4 k-points): 7 s on 4 vCPUs (AMD EPYC).", "Our DFT code, r²SCAN DFPT Γ-point phonons, permittivity and Born charges with their ground state (20 atoms, 36 k-points, further k-points of its own for the field's response): 20 s on 16 vCPUs (AMD EPYC).", "pydefect, finite-size charge corrections, 17 runs: 2 to 4 s each on 4 vCPUs, summing to 47 s.", "Its runs, timed or not, include those on the perfect crystal, and any on an element, but not those behind its hull of competing phases."]}}